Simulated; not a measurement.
{"property": "hyperfine couplings of a paramagnetic defect, as ESR and ENDOR would see them", "host": "wurtzite GaN", "formula": "GaN", "defect": "a vacancy of N next to an interstitial H", "symbol": "v_N–H_i", "charge": 1, "spin_S": "1/2", "method": "Every coupling is calculated by DFT, and not measured, in the plane-wave PAW program VASP 6.6.1 (a patched build), with the tensors as in Szász, Hornos, Marsman and Gali (Phys. Rev. B 88, 075202). Each is under its method's name: the screened hybrid HSE06; DD-PBE0, an unscreened hybrid with a share of 1/ε∞ = 0.184 of exact exchange (with ε∞ from r²SCAN in our DFT code); the meta-GGA r²SCAN; or the GGA PBEsol. With less exact exchange a trapped carrier tends to spread further. The cell has 156 sites, on r²SCAN's lattice from our DFT code, with one mean-value k-point, a cutoff of 405 eV and the PAW files Ga_d_GW, H and N. The starting structure and the spin came from an earlier search over sites, shapes and spins, in r²SCAN and HSE06 in our DFT code. HSE06 relaxed it at that spin, aiming at forces under 0.05 eV/Å. Each method was then made self-consistent at that one structure and spin, from HSE06's orbitals. To show the one k-point's error, which is probably smaller in the hybrids, PBEsol was also run on a 2×2×2 Monkhorst–Pack mesh. The contact term includes VASP's perturbative term for the core's polarisation at N, which VASP finds with a GGA's potential in every method. It leaves out the frozen core's polarisation at Ga. The calculation is scalar-relativistic, with no spin–orbit coupling, and so has no g shift and no orbital term. It has no vibrations either. Nuclear spins, moments and abundances are from EasySpin's table, after Stone (IAEA INDC(NDS)-0658 and 0650).", "lab_check": "For nuclei other than transition-metal guests' own, the method passed its check against 73 measured couplings of 45 centres: HSE06's median error in a coupling's size was 7%, with 65 within 30%. DD-PBE0's was 7%, r²SCAN's 10% and PBEsol's 19%. HSE06's median error in 16 measured quadrupole couplings' sizes was 8%, and 58 of 71 centres had the point group of their source's model. Signs weren't checked, and many of the measured values were read from abstracts or from others' tables. Another 8 measured centres have no finished calculation.", "known_error": "In tests in HSE06 on a few centres, the largest coupling of the atom with the most spin changed by up to 7% in a cell twice as large (5 centres, in SiC, AlN, Si₃N₄ and HfO₂), by up to 3% with a higher cutoff and finer grids (9 centres), and by under 1% when relaxed further (10). In the first two of those tests, weaker couplings changed by up to 11% and 6%. All of those were at the Γ point. For five more centres in smaller cells of InGaZnO₄, In₂O₃ and ZnO, three of them at a mean-value point, the higher cutoff and finer grids changed none by over 4%. In narrower gaps the spin reaches further, and the errors are larger: for Se⁺ in Si, in PBEsol, 512 sites on a mesh changed the nearest Si's coupling by about 20%, and a weaker one by over a factor of two. Each PAW file was tested on a few small radicals or free ions, against all-electron X2C in PySCF in the same functional, with the coupling's operator by our own code. Each isotope below has VASP's error in a for the worst test with s-like spin, and for the worst with pure p or d spin, whose a comes from polarisation alone, where there was such a test. Those errors are percentages of the all-electron HSE06 value, and a positive one lies on the side away from zero. With p or d spin, much of r²SCAN's and PBEsol's difference from HSE06 in a is this error in the core's treatment, so b and the atoms' spins compare the functionals more fairly. The field gradients weren't tested in that way. Quadrupole couplings of B, Zn, Ga, Ge and In may be somewhat off. Searching 61 defects again, with three times the random moves, found a lower state at 7 of their 183 stable charges (4%).", "definitions": "Couplings are for H = S·A·I, with the state's whole spin S, and include the sign of the isotope's magnetic moment. The isotropic part a is the contact term. The axial part b is half of the dipolar principal value of largest size, so an axial tensor has a + 2b along its axis and a − b across it. At g = 2, 28.0 MHz splits a line by 1 mT. Vzz is the electric field gradient's principal value of largest size, and η is |Vxx − Vyy|/|Vzz|. In the methods other than HSE06, b and Vzz are from the principal values whose axes lie nearest to HSE06's. An atom's spin is the net spin, in electrons, of all the space that is nearer to it than to any other atom, so a vacancy's is shared among its neighbours. The parts by angular momentum are those within its PAW sphere, which misses much of a diffuse orbital and can take in some of a neighbour's. Places are in Å from the defect's middle. They and the axes are in the Cartesian frame of the primitive cell below. A small v is a vacancy.", "notes": ["In the search this charge was never the lowest, at any Fermi level in the gap, so it would be seen only out of equilibrium, as after light or irradiation."], "structure_in_HSE06": {"in_words": "One H lies between the sites, with 2 Ga at 1.79 Å. A 4-fold site of N is empty, 0.67 Å from the H.", "atoms_as_element_x_y_z_spin": ["H 0.00 0.27 -0.20 0.16", "Ga 0.00 -0.18 -1.93 0.02", "Ga 0.00 1.73 0.82 0.01", "Ga 1.60 -1.30 0.93 0.22", "Ga -1.60 -1.30 0.93 0.22", "N 0.00 1.65 -2.46 0.03"]}, "spin_on_all_atoms_by_element": {"HSE06": {"Ga": 0.52, "H": 0.16, "N": 0.32}, "DD-PBE0": {"Ga": 0.52, "H": 0.16, "N": 0.33}, "r²SCAN": {"Ga": 0.51, "H": 0.15, "N": 0.34}, "PBEsol": {"Ga": 0.5, "H": 0.15, "N": 0.35}, "PBEsol on the mesh": {"Ga": 0.5, "H": 0.15, "N": 0.35}}, "isotopes": {"¹H": {"I": "1/2", "γ/2π_MHz/T": 42.577, "natural_abundance_percent": 99.9885, "tests_on_radicals": {"with s-like spin": {"all_electron_a_in_HSE06_MHz": 1440, "VASP's_error_percent": {"HSE06": 0, "r²SCAN": 1, "PBEsol": 0}}}}, "⁶⁹Ga": {"I": "3/2", "γ/2π_MHz/T": 10.248, "Q_barn": 0.171, "natural_abundance_percent": 60.108, "tests_on_radicals": {"with s-like spin": {"all_electron_a_in_HSE06_MHz": 1783, "VASP's_error_percent": {"HSE06": -1, "r²SCAN": -3, "PBEsol": 0}}, "with pure p spin": {"all_electron_a_in_HSE06_MHz": -310, "VASP's_error_percent": {"HSE06": 22, "r²SCAN": 31, "PBEsol": 5}}, "VASP's_error_in_b_in_HSE06_percent": -2}}, "¹⁴N": {"I": "1", "γ/2π_MHz/T": 3.078, "Q_barn": 0.02044, "natural_abundance_percent": 99.632, "tests_on_radicals": {"with s-like spin": {"all_electron_a_in_HSE06_MHz": 127, "VASP's_error_percent": {"HSE06": 2, "r²SCAN": 13, "PBEsol": 5}}, "with pure p spin": {"all_electron_a_in_HSE06_MHz": 26.2, "VASP's_error_percent": {"HSE06": 6, "r²SCAN": 67, "PBEsol": 22}}, "VASP's_error_in_b_in_HSE06_percent": 3}}}, "about_the_shells": "No symmetry was imposed on the runs. The approximate point group has those of the crystal's operations that keep the nearby atoms within 0.07 Å (0.2 Å in a flexible network, if its bonds match), and the main spins and their couplings within 15%, in HSE06 or on a mesh if one was run. Spins and tensors are averaged over it, since the supercell and its k-point often have less symmetry than the defect. Where they split like nuclei by more than that, the group found is too low. A shell is the nuclei of one element that lie about as far from the defect's middle and whose principal values match within about 5% of the largest, by symmetry or by chance. Its values are their mean, and its place, neighbours and axis are those of one of them. Only the defect's own atoms, those with the most spin and the most strongly coupled are given, and none that lies nearly as close to the defect's image in the next cell. The values are for one frozen structure, whose spin can be gathered on fewer atoms than ESR finds. A real centre that hops or tunnels between like distortions shows their average, and one on another of the host's sites may differ.", "approximate_point_group": "Cs", "shells": [{"nucleus": "¹H", "count": 1, "role": "the defect's own", "place_Å": "0.00 0.26 -0.20", "from_the_nearest_atom_with_the_most_spin_Å": 2.5, "neighbours": "2 Ga at 1.79 Å", "spin_on_each_atom": {"HSE06": 0.16, "DD-PBE0": 0.157, "r²SCAN": 0.152, "PBEsol": 0.147, "PBEsol on the mesh": 0.148}, "spin_in_its_sphere_in_HSE06": {"s": 0.03, "p": 0.003}, "isotropic_a_MHz": {"HSE06": 117, "DD-PBE0": 116, "r²SCAN": 127, "PBEsol": 110, "PBEsol on the mesh": 111}, "axial_b_MHz": {"HSE06": 6.56, "DD-PBE0": 6.36, "r²SCAN": 6.23, "PBEsol": 5.53, "PBEsol on the mesh": 5.56}, "principal_values_in_HSE06_MHz": [130, 112, 109], "axis_of_b_in_HSE06": "0.00 0.77 -0.64"}, {"nucleus": "⁶⁹Ga", "count": 2, "role": "the one with the most spin in HSE06", "place_Å": "-1.60 -1.30 0.93", "neighbours": "3 N at 1.91 to 1.95 Å", "spin_on_each_atom": {"HSE06": 0.221, "DD-PBE0": 0.216, "r²SCAN": 0.216, "PBEsol": 0.2, "PBEsol on the mesh": 0.2}, "spin_in_its_sphere_in_HSE06": {"s": 0.041, "p": 0.081, "d": 0.009}, "isotropic_a_MHz": {"HSE06": 764, "DD-PBE0": 765, "r²SCAN": 813, "PBEsol": 775, "PBEsol on the mesh": 772}, "axial_b_MHz": {"HSE06": 53.2, "DD-PBE0": 52.8, "r²SCAN": 53.5, "PBEsol": 48.9, "PBEsol on the mesh": 49.0}, "principal_values_in_HSE06_MHz": [870, 712, 710], "axis_of_b_in_HSE06": "0.91 0.35 -0.24", "quadrupole_coupling_eQVzz/h_MHz": {"HSE06": 51.6, "DD-PBE0": 51.5, "r²SCAN": 49.8, "PBEsol": 50.5, "PBEsol on the mesh": 50.3}, "η_in_HSE06": 0.27}, {"nucleus": "⁶⁹Ga", "count": 1, "place_Å": "0.00 -0.18 -1.93", "from_the_nearest_atom_with_the_most_spin_Å": 3.46, "neighbours": "1 H at 1.79 Å and 3 N at 1.90 to 1.91 Å", "spin_on_each_atom": {"HSE06": 0.016, "DD-PBE0": 0.016, "r²SCAN": 0.015, "PBEsol": 0.017, "PBEsol on the mesh": 0.019}, "spin_in_its_sphere_in_HSE06": {"s": 0.005, "p": 0.012, "d": 0.006}, "isotropic_a_MHz": {"HSE06": 98.9, "DD-PBE0": 101, "r²SCAN": 107, "PBEsol": 112, "PBEsol on the mesh": 128}, "axial_b_MHz": {"HSE06": 9.25, "DD-PBE0": 9.28, "r²SCAN": 9.42, "PBEsol": 9.19, "PBEsol on the mesh": 10.1}, "principal_values_in_HSE06_MHz": [117, 90.3, 89.0], "axis_of_b_in_HSE06": "0.00 0.22 0.97", "quadrupole_coupling_eQVzz/h_MHz": {"HSE06": 55.8, "DD-PBE0": 55.3, "r²SCAN": 53.7, "PBEsol": 52.7, "PBEsol on the mesh": 52.3}, "η_in_HSE06": 0.21}, {"nucleus": "⁶⁹Ga", "count": 1, "place_Å": "0.00 1.73 0.82", "from_the_nearest_atom_with_the_most_spin_Å": 3.43, "neighbours": "1 H at 1.79 Å and 3 N at 1.90 to 1.93 Å", "spin_on_each_atom": {"HSE06": 0.009, "DD-PBE0": 0.01, "r²SCAN": 0.009, "PBEsol": 0.012, "PBEsol on the mesh": 0.011}, "spin_in_its_sphere_in_HSE06": {"s": 0.003, "p": 0.005, "d": 0.005}, "isotropic_a_MHz": {"HSE06": 54.1, "DD-PBE0": 56.5, "r²SCAN": 64.2, "PBEsol": 70.1, "PBEsol on the mesh": 56.5}, "axial_b_MHz": {"HSE06": 5.99, "DD-PBE0": 6.06, "r²SCAN": 6.5, "PBEsol": 6.29, "PBEsol on the mesh": 5.76}, "principal_values_in_HSE06_MHz": [66.1, 48.6, 47.6], "axis_of_b_in_HSE06": "0.00 0.62 0.79", "quadrupole_coupling_eQVzz/h_MHz": {"HSE06": 55.7, "DD-PBE0": 55.2, "r²SCAN": 53.4, "PBEsol": 52.7, "PBEsol on the mesh": 52.6}, "η_in_HSE06": 0.22}, {"nucleus": "⁶⁹Ga", "count": 2, "place_Å": "-3.20 -3.97 0.84", "from_the_nearest_atom_with_the_most_spin_Å": 3.12, "neighbours": "4 N at 1.94 to 1.95 Å", "spin_on_each_atom": {"HSE06": 0.007, "DD-PBE0": 0.007, "r²SCAN": 0.008, "PBEsol": 0.008, "PBEsol on the mesh": 0.008}, "spin_in_its_sphere_in_HSE06": {"s": 0.003, "p": 0.004, "d": 0.001}, "isotropic_a_MHz": {"HSE06": 49.2, "DD-PBE0": 51.6, "r²SCAN": 55.1, "PBEsol": 61.6, "PBEsol on the mesh": 56.5}, "axial_b_MHz": {"HSE06": 2.81, "DD-PBE0": 2.86, "r²SCAN": 2.97, "PBEsol": 2.84, "PBEsol on the mesh": 2.81}, "principal_values_in_HSE06_MHz": [54.8, 46.6, 46.1], "axis_of_b_in_HSE06": "0.86 0.22 -0.46", "quadrupole_coupling_eQVzz/h_MHz": {"HSE06": 5.28, "DD-PBE0": 5.29, "r²SCAN": 5.22, "PBEsol": 5.35, "PBEsol on the mesh": 5.36}, "η_in_HSE06": 0.96}, {"nucleus": "¹⁴N", "count": 4, "place_Å": "-1.60 -1.20 2.84", "from_the_nearest_atom_with_the_most_spin_Å": 1.92, "neighbours": "4 Ga at 1.92 to 1.95 Å", "spin_on_each_atom": {"HSE06": 0.056, "DD-PBE0": 0.056, "r²SCAN": 0.057, "PBEsol": 0.055, "PBEsol on the mesh": 0.055}, "spin_in_its_sphere_in_HSE06": {"s": 0.007, "p": 0.034}, "isotropic_a_MHz": {"HSE06": 19.4, "DD-PBE0": 19.3, "r²SCAN": 20.9, "PBEsol": 19.0, "PBEsol on the mesh": 18.6}, "core's_part_of_a_in_HSE06_MHz": -2.3, "axial_b_MHz": {"HSE06": 2.64, "DD-PBE0": 2.65, "r²SCAN": 2.75, "PBEsol": 2.47, "PBEsol on the mesh": 2.51}, "principal_values_in_HSE06_MHz": [24.7, 16.9, 16.7], "axis_of_b_in_HSE06": "-0.50 -0.16 0.85", "quadrupole_coupling_eQVzz/h_MHz": {"HSE06": 0.33, "DD-PBE0": 0.34, "r²SCAN": 0.35, "PBEsol": 0.35, "PBEsol on the mesh": 0.34}, "η_in_HSE06": 0.73}, {"nucleus": "¹⁴N", "count": 1, "place_Å": "0.00 1.65 -2.46", "from_the_nearest_atom_with_the_most_spin_Å": 4.76, "neighbours": "4 Ga at 1.90 to 1.95 Å", "spin_on_each_atom": {"HSE06": 0.026, "DD-PBE0": 0.026, "r²SCAN": 0.028, "PBEsol": 0.028, "PBEsol on the mesh": 0.029}, "spin_in_its_sphere_in_HSE06": {"s": 0.003, "p": 0.017}, "isotropic_a_MHz": {"HSE06": 8.79, "DD-PBE0": 8.76, "r²SCAN": 9.63, "PBEsol": 9.09, "PBEsol on the mesh": 9.6}, "core's_part_of_a_in_HSE06_MHz": -1.18, "axial_b_MHz": {"HSE06": 1.32, "DD-PBE0": 1.33, "r²SCAN": 1.4, "PBEsol": 1.35, "PBEsol on the mesh": 1.4}, "principal_values_in_HSE06_MHz": [11.4, 7.48, 7.48], "axis_of_b_in_HSE06": "0.00 -0.67 0.74", "quadrupole_coupling_eQVzz/h_MHz": {"HSE06": 0.23, "DD-PBE0": 0.22, "r²SCAN": 0.22, "PBEsol": 0.2, "PBEsol on the mesh": 0.19}, "η_in_HSE06": 0.34}, {"nucleus": "¹⁴N", "count": 2, "place_Å": "-1.61 2.52 0.18", "from_the_nearest_atom_with_the_most_spin_Å": 3.89, "neighbours": "4 Ga at 1.90 to 1.96 Å", "spin_on_each_atom": {"HSE06": 0.006, "DD-PBE0": 0.006, "r²SCAN": 0.007, "PBEsol": 0.007, "PBEsol on the mesh": 0.007}, "spin_in_its_sphere_in_HSE06": {"s": 0.001, "p": 0.004}, "isotropic_a_MHz": {"HSE06": 3.49, "DD-PBE0": 3.58, "r²SCAN": 3.93, "PBEsol": 4.2, "PBEsol on the mesh": 3.35}, "core's_part_of_a_in_HSE06_MHz": -0.21, "axial_b_MHz": {"HSE06": 0.34, "DD-PBE0": 0.35, "r²SCAN": 0.37, "PBEsol": 0.35, "PBEsol on the mesh": 0.37}, "principal_values_in_HSE06_MHz": [4.18, 3.15, 3.14], "axis_of_b_in_HSE06": "0.71 -0.70 -0.10", "quadrupole_coupling_eQVzz/h_MHz": {"HSE06": 0.23, "DD-PBE0": 0.23, "r²SCAN": 0.23, "PBEsol": 0.22, "PBEsol on the mesh": 0.23}, "η_in_HSE06": 0.37}], "agreement_between_methods": {"about": "Each is against HSE06. The overlap is 1 − Σ|s − s′|/Σ(|s| + |s′|) over all atoms, and is 1 where their spins are the same. The counts and the mean are over the shells above that have a principal value of 5 MHz or more in HSE06, and the mean is of the changes' sizes, in the principal value whose axis lies nearest to that of HSE06's largest.", "DD-PBE0": {"overlap_of_the_atoms'_spins": 0.99, "shells_with_the_same_sign_of_a": "7 of 7", "same_strongest_shell": true, "mean_change_in_the_largest_principal_value_percent": 2}, "r²SCAN": {"overlap_of_the_atoms'_spins": 0.98, "shells_with_the_same_sign_of_a": "7 of 7", "same_strongest_shell": true, "mean_change_in_the_largest_principal_value_percent": 9}, "PBEsol": {"overlap_of_the_atoms'_spins": 0.94, "shells_with_the_same_sign_of_a": "7 of 7", "same_strongest_shell": true, "mean_change_in_the_largest_principal_value_percent": 10}}, "host_crystal": {"space_group": "P6_3mc", "primitive_cell_Å": ["3.1839 0.0000 0.0000", "-1.5920 2.7574 0.0000", "0.0000 0.0000 5.1846"], "supercell_matrix": [[3, -1, 1], [-2, -3, 2], [1, -2, -2]], "nearest_image_Å": 12.6}, "run_times": ["a rough start in PBEsol or PBEsol+U, an HSE06 relaxation, and the couplings in HSE06 and then in the three other methods, and in PBEsol on a mesh, in VASP (156 atoms): 10,851 s on 32 vCPUs (AMD EPYC)."]}